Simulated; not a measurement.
{"formula": "RbF", "space_group": "Fm-3m", "property": "the optical frequencies, with the atoms that move in each", "method": {"name": "lattice dynamics at Γ, starting from the crystal as relaxed in r²SCAN0", "program": "our DFT code", "run_in": "r²SCAN0", "as_run": ["Our DFT code calculated the vibrations at Γ by perturbation theory in r²SCAN0, for the relaxed crystal."], "in_general": "The harmonic frequencies at the zone centre of the primitive cell are calculated in the ground state's own method and magnetic order, for a metal or an insulator. They leave out the longitudinal shift, anharmonicity and the rest of the zone, so they can't show that a crystal is stable. Against 15 or more crystals' measurements, r²SCAN's and HSE06's highest frequency was typically 2 or 3% off, more if soft. Our DFT code gives the force constants, or VASP the forces on displaced atoms, from which our own scripts take them. The scripts impose the crystal's symmetry and the acoustic sum rule, and find the modes."}, "notes": ["Our DFT code calculated the vibrations at Γ by perturbation theory in r²SCAN0, for the relaxed crystal."], "structure": {"cell": {"a": 5.613}, "sites": [["Rb", "4a", 0, 0, 0], ["F", "4b", 0.5, 0.5, 0.5]], "relaxed_in": "r²SCAN0", "starting_structure": "a measured one from the Crystallography Open Database"}, "values": {"lowest_optical_vibration_at_Γ_in_cm⁻¹": 160, "highest_vibration_at_Γ_without_the_longitudinal_shift_in_cm⁻¹": 160}, "notes_on_the_results": {"notes": ["Optical vibrations at Γ in cm⁻¹: 160 (×3). Its kinetic energy is 82% F and 18% Rb. In a polar crystal these are the transverse frequencies.", "Each element's frequency in cm⁻¹, if one of its atoms moved in every primitive cell, all in step, with the other atoms held, as a root mean square over sites and directions: Rb 68 and F 145. That leaves out the forces between an atom and its own copies, the nearest 4.0 Å away, so an atom that moved alone could be far faster. The root mean square of all the frequencies at Γ, with the three acoustic ones as zero, is 113 cm⁻¹."]}, "run_times": {"this_calculation": ["Our DFT code, r²SCAN0 DFPT Γ-point phonons with their ground state (2 atoms, 6×6×6 k-mesh): 49 s on 16 vCPUs (Intel Xeon)."]}}